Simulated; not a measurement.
{"material": "amorphous As₂₈Sb₁₀Te₃₈Se₂₄", "nominal_atomic_percent": {"As": 28.0, "Sb": 10.0, "Se": 24.0, "Te": 38.0}, "how_its_cells_were_made": "A learned potential (a NEP) cooled 6 melts of about 100 atoms (starting temperature 1200 K) at 0.7 K/ps, under 0.3 GPa, and another, PET-MAD, annealed them. VASP, in r²SCAN+rVV10 without spin, then relaxed each glass's atoms and volume at 0 K. The melts were cooled under a load, which was chosen to bring six trial glasses near their measured densities. So fast a quench leaves more disorder than a real glass has, and the composition may really crystallise or unmix.", "cells": 6, "density": {"method": "The volume that VASP's r²SCAN+rVV10 gave after the learned potential's quench.", "known_error": "It was about 4% under the measured density in 32 chalcogenide glasses and films.", "g_per_cm3": 5.26}, "thermal_conductivity": {"method": "Calculated by the harmonic theory of Allen and Feldman, in r²SCAN+rVV10 without spin, by our plane-wave PAW DFT code. That relaxed each cell's atoms again at its volume, to 0.003 eV/Å, and found its force constants by perturbation theory, at 300 eV and Γ. They were interpolated to 4×4×4 wavevectors, with the long-ranged forces of the Born charges. Those forces are left out in cells 1, 2, 5 and 6, where the filled and empty levels at that k-point, which may be a defect's, lie within 0.5 eV, and the levels there are smeared by 0.05 eV. A mode's diffusivity sums its couplings to the others by the heat flux, and we gave that sum's delta function a Gaussian's standard deviation of 0.31 to 0.32 meV, which is four spacings of the lower half of the modes. The modes have Bose–Einstein statistics, and the structure is frozen at every temperature. Anharmonicity, the long free paths of sound waves, any electrons' heat and a film's interfaces are left out.", "known_error": "It usually reads low, and it failed its check on changes. For about 35 chalcogenide glasses and films at room temperature, it gave a median of about 0.75 of the measured value, and 0.6 to 1.15 for eight in ten. Most bulk selenides read about 0.7, as did Ge₂Sb₂Te₅, the best-measured film, while one laboratory's films and two Te-rich glasses mostly read high. It followed the changes among bulk Ge–Ga–Se glasses, but among like tellurides it did worse than assuming none. Other temperatures are unchecked, and many such glasses soften or crystallise below 600 K.", "numerical_tests": "In tests on about ten chalcogenide cells, another k-point moved the value at 300 K by up to 4%, and the recommended 500 eV by about 1% at most. Leaving out the Born charges' forces lowered it by 2 to 6%. VASP's force constants, with our own sum, gave 7% more in one cell. Twice the atoms moved GeSe₂'s by −1 ± 3%.", "cautions": ["Some of these results are doubtful; see the notes after them."], "at_300_k_w_per_m_k": 0.14, "its_standard_error_over_the_cells": 0.003, "by_cell_at_300_k_w_per_m_k": {"1": 0.155, "2": 0.131, "3": 0.144, "4": 0.14, "5": 0.137, "6": 0.135}, "thermal_diffusivity_at_300_k_mm2_per_s": 0.111, "by_temperature_w_per_m_k": {"100 K": 0.132, "150 K": 0.137, "200 K": 0.139, "250 K": 0.14, "300 K": 0.14, "400 K": 0.141, "500 K": 0.141, "600 K": 0.141}, "notes_on_the_results": {"cautions": ["In cells 1 and 4, some interpolated modes away from Γ are imaginary, and are left out."]}}, "minimum_thermal_conductivity": {"method": "Cahill and Pohl's formula, for comparison, with the speeds of sound from Voigt's averages of VASP's r²SCAN+rVV10 elastic constants. For those a learned potential proposed how the ions follow a strain.", "known_error": "It reads high. For about 35 chalcogenides, the value at 300 K was a median 1.3 times the measured one, and 1.1 to 2.1 for eight in ten. Such cells' Young's moduli average about 14% under the measured ones, so the speeds are probably a little low.", "longitudinal_and_transverse_speeds_km_per_s": [2.21, 1.18], "at_300_k_w_per_m_k": 0.25, "at_high_temperature_w_per_m_k": 0.25}, "thermodynamics": {"method": "Our harmonic sums over the same r²SCAN+rVV10 modes of our DFT code, at constant volume.", "known_error": "They weren't checked against measurements. They leave out anharmonicity, expansion, the glass transition and the configurational entropy.", "heat_capacity_j_per_g_k": {"100 K": 0.192, "150 K": 0.219, "200 K": 0.23, "250 K": 0.236, "300 K": 0.24, "400 K": 0.243, "500 K": 0.245, "600 K": 0.246}, "vibrational_entropy_at_300_k_j_per_k_and_mole_of_atoms": 46.2, "zero_point_energy_mev_per_atom": 21.3}, "vibrations": {"method": "Our sums over the same harmonic r²SCAN+rVV10 modes and Allen–Feldman diffusivities of our DFT code, with the cells pooled. A participation ratio is 1 where all atoms share a mode's energy equally.", "known_error": "They weren't checked against measurements. In four cells of various glasses, VASP's wavenumbers agreed within about 5 cm⁻¹ (root mean square). So small a cell describes the lowest band poorly, and overstates a localised mode's participation ratio.", "columns": ["per cent of the modes", "their mean diffusivity in mm²/s", "per cent of the conductivity at 300 K", "their mean participation ratio at Γ", "per cent of the infrared intensity at Γ, by the Born charges of cells 3 and 4"], "by_wavenumber_per_cm": {"0 to 20": [3.4, 0.448, 14.0, 0.4, 0.9], "20 to 40": [11.4, 0.27, 28.5, 0.47, 4.0], "40 to 60": [14.0, 0.183, 23.6, 0.46, 6.6], "60 to 80": [13.4, 0.129, 16.0, 0.44, 8.3], "80 to 100": [10.5, 0.084, 8.2, 0.35, 10.1], "100 to 120": [6.8, 0.054, 3.3, 0.23, 9.1], "120 to 140": [4.4, 0.028, 1.1, 0.12, 8.8], "140 to 160": [5.6, 0.025, 1.3, 0.11, 9.2], "160 to 180": [6.2, 0.022, 1.2, 0.11, 12.1], "180 to 200": [7.3, 0.019, 1.2, 0.11, 9.3], "200 to 220": [7.5, 0.017, 1.1, 0.11, 10.7], "220 to 240": [4.8, 0.007, 0.3, 0.07, 5.6], "240 to 260": [3.7, 0.007, 0.2, 0.06, 4.3], "260 to 280": [1.1, 0.002, 0.0, 0.04, 0.9]}}, "run_times": ["r²SCAN+rVV10 relaxation, perturbation theory and Allen–Feldman sums in our DFT code, 4 runs (100 atoms): 1,011 to 3,024 s each on 16 vCPUs (AMD EPYC).", "r²SCAN+rVV10 relaxation, perturbation theory with a field and Allen–Feldman sums in our DFT code, 2 runs (100 atoms): 1,045 to 1,122 s each on 16 vCPUs (AMD EPYC)."]}